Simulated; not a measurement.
{"formula": "RbHoSiSe4", "space_group": "P2_1/m", "property": "orbital make-up of the electronic states", "method": {"name": "r²SCAN+rVV10, with Löwdin's projections of the states", "program": "our DFT code", "known_error": "In our tests on 61 crystals, our DFT code and VASP agreed within 0.05 eV on a centre and 1 point on a share nine times in ten, but another choice of orbitals often changes a share by 10 to 60% of itself, and typically moves a centre by 0.1 eV, or by 0.3 for an early metal's d and 0.7 for a metal's p."}, "notes": ["Our DFT code projects the states on free atoms' orbitals, made orthogonal by Löwdin's method, and our own script averages over energy, so counts and shares are approximate.", "A shell's centre is the mean energy of the middle 80% of its filled states, over all its element's atoms, and its marks are the means around their 10% and 90% points. Its count includes its share of the bonds, so a formally empty shell has one too.", "Energies are from the valence-band top, and states are counted down to −17 eV. A shell may have gaps between its marks, so its centre is a mean and needn't be a level. Weight in a distant band can pull a mark far out, and the centre too.", "The shares of the highest filled and the lowest empty state are means over any states that are degenerate with them. Those within 0.3 eV can differ, since a flatter band nearby can outweigh that state.", "The rest of the states lies in shells that aren't named, such as most elements' outer s, or in no orbital, as between the atoms. Most metals' empty p shells aren't projected on, so their neighbours' counts and shares take in part of that weight.", "The d shell of Ho is wide enough to take in part of the neighbours' states, so its weight in the filled states can be too high.", "These states are calculated without spin–orbit coupling, which would split Rb 4p and Se 4p.", "The remaining notes are on the crystal's structure and ground state.", "Ho is calculated as trivalent, with its 4f electrons held in the core, so their moment and levels are left out. Its PAW file is pslibrary's, regenerated with an added f projector that was set by agreement with VASP.", "The gap in r²SCAN+rVV10 is usually too narrow, but the 4f levels that are left out, above all Pr's and Tb's, can really lie inside a wide gap, and make the real one narrower still."], "values": {"filled_shells": {"Rb 4p": {"electrons_per_atom": 6.0, "centre_eV": -10.68, "lower_mark_eV": -10.7, "upper_mark_eV": -10.6}, "Ho 5d": {"electrons_per_atom": 1.7, "centre_eV": null, "lower_mark_eV": null, "upper_mark_eV": -1.0}, "Si 3p": {"electrons_per_atom": 2.3, "centre_eV": null, "lower_mark_eV": null, "upper_mark_eV": -2.9}, "Se 4p": {"electrons_per_atom": 4.7, "centre_eV": -2.15, "lower_mark_eV": -4.7, "upper_mark_eV": -0.7}}, "shares_within_0.3_eV_of_the_valence_band_top_percent": {"Se 4p": 96, "Ho 5d": 1, "the rest": 2}, "shares_within_0.3_eV_of_the_conduction_band_bottom_percent": {"Ho 5d": 54, "Se 4p": 16, "Si 3p": 3, "the rest": 28}, "shares_of_the_highest_filled_state_percent": {"Se 4p": 97, "Ho 5d": 1, "the rest": 2}, "shares_of_the_lowest_empty_state_percent": {"Ho 5d": 57, "Se 4p": 16, "Si 3p": 4, "the rest": 23}}, "structure": {"cell": {"a": 6.559, "b": 6.903, "c": 9.181, "beta": 108.85}, "sites": [["Rb", "2e", 0.2492, 0.25, 0.441], ["Ho", "2e", 0.2712, 0.25, 0.9494], ["Si", "2e", 0.7171, 0.25, 0.8296], ["Se", "2e", 0.911, 0.25, 0.6684], ["Se", "2e", 0.9303, 0.25, 0.0769], ["Se", "4f", 0.4856, 0.5052, 0.7913]], "relaxed_in": "r²SCAN+rVV10", "starting_structure": "a calculated one from the Alexandria database"}, "ground_state": {"method": "r²SCAN+rVV10", "program": "our DFT code", "energy_above_hull_meV_per_atom": 0, "magnetic_order_without_4f_moments": "none"}, "notes_on_the_results": {"notes": ["Part of Ho 5d lies far down, among the s bands, which pull its lower mark down to −11.8 eV, and can pull its centre too, which comes out at −3.20 eV, so neither is given as a value.", "Part of Si 3p lies far down, among the s bands, which pull its lower mark down to −12.6 eV, and can pull its centre too, which comes out at −6.14 eV, so neither is given as a value.", "The highest energy at which Rb 4p holds most of the states is −10.58 eV, and the next band begins 3.45 eV above that."]}, "run_times": {"this_property": ["Our DFT code, r²SCAN+rVV10 single point with density of states (14 atoms, 48 k-points, 504-point k-mesh for the density of states): 3.1 min on 16 vCPUs (Intel Xeon)."]}}